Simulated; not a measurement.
{"formula": "Sc4AlC2S", "space_group": "P-6m2", "property": "plasma frequency and Fermi velocity", "method": {"name": "r²SCAN", "program": "The DFT code and BoltzTraP2 26.3.1", "known_error": "In our tests on 28 metals, its plasma frequencies missed the measured ones by 13% in the median and were mostly too high, most of all in the magnets Fe and FeSn, at 1.7 and 2.6 times the measured."}, "notes": ["BoltzTraP2 interpolated the bands from 300 irreducible k-points. The sums over the Fermi surface are at 300 K, without spin–orbit coupling. The plasma frequency is Drude's, unscreened. All electrons are taken to have one mean free path λ, which isn't calculated. Correlations that make electrons heavier are left out."], "caution": "Some of these results are doubtful; see the notes after them.", "values": {"plasma_frequency_eV": 3.11, "rms_fermi_velocity_1e5_m_per_s": 4.57, "resistivity_times_mean_free_path_1e-16_ohm_m2": 32.5, "lowest_plasma_frequency_eV": 0.15, "highest_plasma_frequency_eV": 3.81, "resistivity_times_mean_free_path_along_best_axis_1e-16_ohm_m2": 21.7, "resistivity_times_mean_free_path_along_worst_axis_1e-16_ohm_m2": null}, "structure": {"cell": {"a": 3.376, "c": 13.486}, "sites": [["Sc", "2g", 0, 0, 0.3684], ["Sc", "2h", "1/3", "2/3", 0.1864], ["Al", "1a", 0, 0, 0], ["C", "2i", "2/3", "1/3", 0.2763], ["S", "1d", "1/3", "2/3", 0.5]], "relaxed_in": "r²SCAN", "starting_structure": "a calculated one from the Open Quantum Materials Database"}, "ground_state": {"method": "r²SCAN", "program": "dft", "energy_above_hull_meV_per_atom": 90, "magnetic_order": "none"}, "notes_on_the_results": {"notes": ["The plasma frequency is 3.81 eV in the ab plane and 0.15 along c, with a root mean square of 3.11. On their own k-mesh, these sums have 0.30 states per eV and atom at the Fermi level.", "The resistivity times λ is 21.7 × 10⁻¹⁶ Ω m² in the ab plane and 4900 along c, with a harmonic mean of 32.5. A product of over 999 isn't given as a value, since it is only rough, and the k-mesh's noise can make it far too low.", "A plasma frequency under 0.2 eV may be mostly the k-mesh's noise."]}, "run_times": {"this_property": ["r²SCAN single point with band energies, 2 runs (8 atoms, 432 k-points): 26 s (bands at 72 k-points) and 49 s (bands at 120 k-points) on 4 vCPUs (Intel Xeon).", "r²SCAN single point with band energies, 3 runs (8 atoms, 432 k-points): from 6 s to 16 s (both of those: bands at 320 k-points) on 16 vCPUs (Intel Xeon), summing to 31 s.", "BoltzTraP2, band interpolation and Boltzmann transport, 3 runs (8 atoms): from 4 s (5 bands, 300 irreducible k-points) to 5 s (4 bands, 120 irreducible k-points) on 4 vCPUs (AMD EPYC), summing to 14 s.", "Together these used 14 vCPU-minutes."]}}